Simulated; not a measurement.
{"formula": "SrCaMgAsP", "space_group": "Cmc2_1", "property": "band gap under pressure", "method": {"name": "r²SCAN+rVV10, from cells of slightly less and more volume with the shape and atoms relaxed, at 0 K", "program": "dft", "known_error": "In our tests of r²SCAN on nine mostly stiff crystals without moments, the gap's dE/d ln V was on average 1.0 eV from the measured one and its dE/dP 7 meV per GPa, though a soft crystal's error per GPa can be many times that."}, "notes": ["The remaining notes are on the crystal's structure and ground state.", "The gap in r²SCAN+rVV10 is typically 20 to 30% too narrow, by our tests."], "values": {"gap_slope_with_pressure_meV_per_GPa": -70.5, "gap_slope_with_log_volume_eV": 3.31, "least_direct_gap_slope_with_log_volume_eV": 2.73, "hydrostatic_bulk_modulus_GPa": 47.0}, "structure": {"cell": {"a": 4.328, "b": 16.911, "c": 6.91}, "sites": [["Sr", "4a", 0, 0.1967, 0], ["Ca", "4a", 0, 0.0266, 0.2957], ["Mg", "4a", 0, 0.4052, 0.1354], ["As", "4a", 0, 0.1697, 0.5337], ["P", "4a", 0, 0.4443, 0.5052]], "relaxed_in": "r²SCAN+rVV10", "starting_structure": "a calculated one from the Open Quantum Materials Database"}, "ground_state": {"method": "r²SCAN+rVV10", "program": "dft", "energy_above_hull_meV_per_atom": 1, "band_gap_eV": 1.28, "magnetic_order": "none"}, "notes_on_the_results": {"notes": ["With 2% less and more volume (steps of 0.02 in ln V), and the shape and atoms relaxed, the pressure changes by +0.98 and −0.90 GPa, which is a bulk modulus of 47.0 GPa. Each 1% of volume changes a by 0.20%, b by 0.25% and c by 0.55%.", "The r²SCAN+rVV10 gap changes by −67 meV when squeezed and by +66 meV when stretched, so dE/d ln V is 3.31 eV and dE/dP is −70.5 meV per GPa.", "The least direct gap changes by −55 meV when squeezed and by +54 meV when stretched, so its dE/d ln V is 2.73 eV and its dE/dP is −58.1 meV per GPa."]}, "run_times": {"this_property": ["r²SCAN+rVV10 relaxation in a fixed cell, 8 runs (10 atoms, 162 k-points): from 11 s (2 steps) to 23 s (5 steps) on 16 vCPUs (AMD EPYC), summing to 2.5 min.", "r²SCAN+rVV10 single point with band energies, 3 runs (10 atoms, bands at 51 k-points): from 23 s (40 k-points) to 26 s (48 k-points) on 4 vCPUs (AMD EPYC), summing to 74 s.", "Together these used 44 vCPU-minutes."]}}